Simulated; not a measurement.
{"formula": "La6PtSb2", "space_group": "P-62m", "property": "relaxed structure and formation energy", "method": {"name": "r²SCAN+rVV10", "program": "dft", "known_error": "On compounds with a large volume per atom in our tests, it missed measured formation enthalpies by 0.06 eV per atom and volumes by 1.7% on average. Its competing phases and elements may have used any of our builds. Put on one zero, their energies agreed within 0.13 meV per atom in nine of ten, but about one magnetic run in fifty ended in another state."}, "notes": ["A learned potential took the relaxation's first steps, and DFT finished it. No distortion of lower symmetry was looked for, except any that an order of spins or orbitals brings, so the crystal may be unstable against one.", "The values with spin–orbit coupling rest on a further run, with no atom moved and the spins started along c. All the others leave it out.", "The hull is built from a list of measured and predicted phases of these elements, in the same method. Most of those were relaxed by a learned potential and then loosely by DFT, which in a few left the potential's cell as it was.", "In our tests the cohesive energies of 22 transition metals missed by 0.4 eV per atom on average, and a compound carries its elements' errors in proportion.", "The states at the Fermi level are averaged over about 0.1 eV.", "A label such as La1 counts that element's sites, in the structure's order.", "The formation energy is relative to double hcp La, fcc Pt and rhombohedral Sb.", "Our list of phases has no other structure of this formula, so none was compared.", "r²SCAN+rVV10 can give a metal moments that are too large, or that the real one lacks, and can choose the wrong order."], "caution": "Some of these results are doubtful; see the notes after them.", "values": {"formation_energy_eV_per_atom": -0.989, "energy_above_hull_meV_per_atom": 36, "cohesive_energy_eV_per_atom": 5.11, "band_gap_eV": 0.0, "states_at_fermi_level_per_eV_per_atom": 0.71, "unenhanced_sommerfeld_coefficient_mJ_per_K2_per_mol_of_atoms": 1.67, "density_g_per_cm3": 7.51, "volume_Å3_per_atom": 31.26, "magnetic_order": "ferrimagnetic", "kind_of_order_is_decided_in_this_method": true, "net_moment_μB_per_formula_unit": 0.89, "formation_energy_with_spin_orbit_eV_per_atom": -0.986, "band_gap_with_spin_orbit_eV": 0.0, "states_at_fermi_level_with_spin_orbit_per_eV_per_atom": 0.74, "dimensions_of_bonding": 3, "is_polar": false, "nearest_neighbours_Å": {"La–Pt": 3.01, "La–Sb": 3.38}, "neighbours": {"La1": "4 Sb at 3.39 Å, 1 Pt at 3.61 Å and 6 La (2 at 3.68 and 4 at 3.79 Å)", "La2": "2 Pt at 3.01 Å (89° apart), 2 Sb at 3.38 Å and 8 La (2 at 3.68, 2 at 3.70 and 4 at 3.79 Å)", "Pt": "9 La (6 at 3.01 and 3 at 3.61 Å)", "Sb": "9 La (3 at 3.38 and 6 at 3.39 Å)"}, "lowest_mixture_of_other_formulas": [{"formula": "La2Sb", "space_group": "I4/mmm", "share_of_atoms": 0.5, "formation_energy_eV_per_atom": -1.091, "structure_is_from": "the Materials Project"}, {"formula": "La7Pt3", "space_group": "P6_3mc", "share_of_atoms": 0.278, "formation_energy_eV_per_atom": -0.814, "structure_is_from": "the Materials Project"}, {"formula": "La5PtSb2", "space_group": "Pnma", "share_of_atoms": 0.222, "formation_energy_eV_per_atom": -1.14, "structure_is_by_analogy": true}], "energy_above_that_mixture_meV_per_atom": 36}, "structure": {"cell": {"a": 8.761, "c": 4.232}, "sites": [["La", "3f", 0.4118, 0, 0], ["La", "3g", 0.7559, 0, 0.5], ["Pt", "1a", 0, 0, 0], ["Sb", "2d", "1/3", "2/3", 0.5]], "relaxed_in": "r²SCAN+rVV10", "before_relaxation": {"source": "a calculated one from the Alexandria database", "space_group": "P-62m", "cell": {"a": 8.787, "c": 4.206}, "sites": [["La", "3f", 0.4131, 0, 0], ["La", "3g", 0.7532, 0, 0.5], ["Pt", "1a", 0, 0, 0], ["Sb", "2d", "1/3", "2/3", 0.5]]}}, "notes_on_the_results": {"notes": ["The relaxed crystal is itself among the listed phases, one from Alexandria.", "In its magnetic order, a distortion shifts atoms by up to 0.02 Å, which is averaged out in the structure that is given."]}, "run_times": {"relaxation_and_ground_state": ["The learned potential PET-MAD, first guess at the structure, which DFT may not use (9 atoms): 9 s on 4 vCPUs (Intel Xeon).", "r²SCAN+rVV10 single point, 3 runs (9 atoms): from 15 s (128 k-points, light settings) to 54 s (128 k-points, spin-polarised, light settings) on 4 vCPUs (AMD EPYC), summing to 1.8 min.", "r²SCAN+rVV10 single point, 7 runs (spin-polarised): from 24 s (9 atoms, 128 k-points, light settings) to 2.7 min (18 atoms, 64 k-points, light settings) on 16 vCPUs (AMD EPYC), summing to 7.9 min.", "r²SCAN+rVV10 relaxation, 4 runs (9 atoms, spin-polarised): from 45 s to 75 s (both of those: 225 k-points, 5 steps) on 16 vCPUs (AMD EPYC), summing to 4.0 min.", "r²SCAN+rVV10 single point with band energies (9 atoms, 360 k-points, bands at 160 k-points, spin-polarised): 74 s on 16 vCPUs (AMD EPYC).", "r²SCAN+rVV10 single point with density of states (9 atoms, 64 k-points, 512-point k-mesh for the density of states, spin-polarised): 38 s on 16 vCPUs (AMD EPYC).", "r²SCAN+rVV10+SOC single point with density of states (9 atoms, 64 k-points, 512-point k-mesh for the density of states): 2.2 min on 16 vCPUs (AMD EPYC).", "Together these used 4.4 vCPU-hours."]}}